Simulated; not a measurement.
{"material": "amorphous Hf₅₃Lu₃₀Y₁₇ oxide", "family": "amorphous high-κ oxides", "design": {"base": "Hf", "second": "Lu", "second_percent": 30, "third": "Y", "third_percent": 17, "fourth": null, "fourth_percent": 0, "nitrogen": 0}, "nominal_atomic_percent": {"Hf": 19.17, "Lu": 10.85, "O": 63.83, "Y": 6.15}, "method": "One cell of this glass, which learned potentials quenched from the melt and DFT then relaxed. One cell's values scatter about the glass's. Springs kept the hot anions from pairing. So fast a quench leaves more disorder than a real glass has, and the composition may really crystallise or unmix. VASP then calculated the cells in r²SCAN+rVV10 at one k-point, without spin. A cell counts as relaxed if no force is over 0.15 eV/Å. A learned potential proposes how the ions follow a strain or a field, and directions in which it slides are pinned. That can leave one cell's modulus a fifth too high. The moduli are Voigt's averages, an upper bound. Neighbours are counted within 1.32 times the cation's usual distance to its three nearest anions, and their means are over the cations. The mean bond length averages each kind of bond's median. The formation energy is from the elements' crystals and molecules, whose runs had their own cutoff and k-meshes, with no correction. The electrons' responses are plain r²SCAN's. The spectrum is of independent electrons on a finer mesh, with the empty bands raised by HSE06's shift. Tauc's line is fitted where α is 30,000 to 200,000 per cm, and no gap is given where it ends well below the cells' lowest transitions. The index is at 633 nm, from ε∞ in a finite field, with that spectrum's dispersion.", "check_against_measurements": {"summary": "Against measurements on dense films and bulk glasses of oxides and oxynitrides, this method's mean error, and its root-mean-square error in a change, were: density 1% low and 5% (45 cases); Young's modulus 18% low and 21% (29 cases); index 1% high and 3% (34 cases); dielectric constant κ 3% low and 37% (76 cases); Tauc gap 13% low and 23% (31 cases, and 1 with no value). Over amorphous materials of all sorts, they were 1% high and 2% for 50 bond lengths, and 1% high and 13% for 53 coordination numbers. No formation energy or thermal conductivity was compared.", "properties": {"density": {"bar": "met", "least_change_taken_as_resolved": "12%"}, "Young's modulus": {"bar": "missed, with an error in a change of 21% (23% among films), against a bar of 11% and 64% for predicting no change", "least_change_taken_as_resolved": "26%"}, "refractive index": {"bar": "missed, with an error in a change of 4.1% among films, against a bar of 3.5% and 19% for predicting no change", "least_change_taken_as_resolved": "7%"}, "dielectric constant κ": {"bar": "missed, with an error in a change of 37% (45% among films), against a bar of 15% and 90% for predicting no change", "least_change_taken_as_resolved": "57%"}, "Tauc gap": {"bar": "missed, with an error in a change of 23%, against a bar of 9% and 39% for predicting no change", "least_change_taken_as_resolved": "26%"}, "mean bond length": {"bar": "missed, with an error in a change of 2.7% among films, against a bar of 2% and 22% for predicting no change", "least_change_taken_as_resolved": "4%"}, "mean coordination number": {"bar": "missed, with an error in a change of 13% (15% among films), against a bar of 10% and 69% for predicting no change", "least_change_taken_as_resolved": "17%"}}}, "atoms_in_the_cell": {"Hf": 19, "Lu": 12, "O": 65, "Y": 6}, "density_g_per_cm3": 8.791, "youngs_modulus_gpa": 125.59, "mean_coordination": 6.324, "mean_bond_length_angstrom": 2.178, "formation_energy_ev_per_atom": -3.785, "static_dielectric_constant": 18.925, "refractive_index": 2.045, "tauc_gap_ev": 5.546, "bulk_modulus_gpa": 130.947, "shear_modulus_gpa": 46.857, "electronic_dielectric_constant": 4.065, "hse06_gap_between_levels_at_gamma_ev": 4.893, "failures": [], "structure_from_the_learned_potential": {"cubic_cell_side_angstrom": 11.055, "positions_angstrom": {"Hf": [[7.485, 4.835, 3.844], [8.846, 7.92, 3.378], [9.255, 10.839, 5.928], [3.207, 10.109, 4.189], [5.641, 0.502, 6.884], [0.786, 0.778, 10.295], [0.858, 7.638, 9.249], [1.791, 10.617, 7.208], [9.247, 2.667, 1.251], [5.345, 4.963, 6.971], [6.559, 6.62, 1.365], [9.714, 6.22, 0.367], [8.576, 0.273, 9.031], [4.395, 4.042, 1.795], [0.771, 8.009, 5.363], [0.443, 2.313, 6.662], [0.529, 1.714, 3.389], [9.694, 5.698, 7.779], [5.541, 9.532, 1.95]], "Lu": [[3.706, 2.804, 9.064], [3.154, 0.853, 1.411], [3.413, 2.584, 5.396], [3.294, 9.722, 10.068], [4.164, 8.358, 7.309], [7.219, 8.066, 6.065], [2.037, 5.217, 7.04], [1.311, 4.108, 1.011], [7.098, 4.396, 9.881], [0.073, 5.011, 3.981], [6.145, 1.043, 10.833], [6.057, 1.539, 3.269]], "O": [[0.234, 6.013, 1.622], [3.165, 4.201, 11.003], [0.015, 9.851, 6.089], [1.321, 9.538, 8.891], [0.184, 7.081, 7.245], [3.803, 4.799, 8.329], [5.928, 9.488, 6.915], [10.647, 5.805, 9.521], [7.343, 8.524, 2.051], [10.369, 7.078, 4.396], [4.716, 10.495, 0.342], [4.34, 0.433, 5.303], [2.592, 6.996, 8.248], [4.566, 8.63, 3.613], [8.304, 7.148, 7.607], [2.177, 3.087, 7.334], [10.218, 1.461, 5.069], [10.723, 3.481, 2.502], [8.55, 9.937, 7.58], [0.84, 1.029, 8.272], [5.69, 2.883, 9.79], [5.058, 7.794, 0.926], [3.755, 4.784, 5.698], [7.277, 0.98, 5.647], [2.29, 7.677, 10.748], [1.705, 6.211, 5.132], [1.852, 8.444, 3.609], [9.206, 4.416, 4.757], [10.603, 7.979, 10.808], [8.246, 1.585, 10.881], [1.792, 0.946, 5.765], [4.48, 11.03, 2.862], [1.847, 0.146, 3.179], [10.114, 10.847, 10.268], [8.511, 6.114, 2.212], [2.844, 1.174, 10.254], [5.641, 5.105, 0.386], [6.031, 5.905, 8.718], [6.643, 4.168, 5.536], [8.447, 9.373, 4.771], [8.946, 4.342, 0.126], [2.097, 2.519, 2.147], [7.577, 9.972, 10.331], [5.249, 6.867, 6.188], [1.676, 10.376, 0.526], [7.504, 6.786, 4.458], [4.815, 8.312, 9.316], [6.632, 0.731, 8.637], [2.881, 5.2, 2.496], [8.257, 4.267, 8.014], [7.783, 6.78, 10.754], [5.654, 5.5, 2.897], [9.46, 1.412, 7.479], [0.13, 2.489, 11.04], [3.679, 10.606, 7.985], [5.013, 2.131, 1.298], [1.158, 3.216, 4.765], [6.921, 0.08, 1.878], [10.047, 0.973, 2.151], [2.591, 9.078, 5.987], [10.836, 4.249, 6.901], [4.608, 3.024, 3.639], [4.889, 2.47, 7.072], [10.104, 8.955, 2.241], [7.666, 3.081, 2.639]], "Y": [[8.887, 10.366, 1.069], [4.046, 6.229, 10.034], [1.035, 8.383, 1.492], [7.035, 8.184, 9.216], [3.735, 6.448, 4.071], [8.374, 2.956, 6.249]]}}, "structure_relaxed_by_dft": {"cubic_cell_side_angstrom": 11.009, "positions_angstrom": {"Hf": [[7.454, 4.812, 3.833], [8.807, 7.88, 3.353], [9.194, 10.81, 5.87], [3.211, 10.054, 4.162], [5.569, 0.521, 6.863], [0.778, 0.745, 10.244], [0.834, 7.635, 9.206], [1.756, 10.601, 7.157], [9.222, 2.63, 1.276], [5.321, 4.912, 6.971], [6.528, 6.564, 1.376], [9.676, 6.198, 0.373], [8.533, 0.235, 8.97], [4.377, 3.997, 1.807], [0.759, 7.999, 5.336], [0.422, 2.328, 6.639], [0.545, 1.7, 3.402], [9.658, 5.683, 7.748], [5.539, 9.472, 1.926]], "Lu": [[3.666, 2.807, 9.059], [3.139, 0.843, 1.415], [3.379, 2.596, 5.353], [3.282, 9.707, 9.994], [4.129, 8.31, 7.253], [7.199, 8.077, 6.033], [2.001, 5.209, 7.022], [1.305, 4.102, 1.008], [7.106, 4.363, 9.867], [0.093, 5.012, 3.969], [6.137, 1.029, 10.797], [6.07, 1.486, 3.342]], "O": [[0.226, 5.998, 1.648], [3.15, 4.152, 10.928], [0.0, 9.837, 6.05], [1.294, 9.542, 8.847], [0.168, 7.095, 7.218], [3.767, 4.809, 8.313], [5.859, 9.489, 6.809], [10.624, 5.786, 9.491], [7.333, 8.462, 2.002], [10.303, 7.055, 4.411], [4.704, 10.437, 0.344], [4.306, 0.483, 5.255], [2.568, 7.0, 8.206], [4.574, 8.571, 3.597], [8.26, 7.108, 7.585], [2.17, 3.058, 7.324], [10.146, 1.493, 5.038], [10.689, 3.449, 2.509], [8.493, 9.861, 7.498], [0.808, 1.049, 8.228], [5.678, 2.866, 9.734], [5.03, 7.736, 0.903], [3.737, 4.776, 5.684], [7.211, 0.989, 5.568], [2.269, 7.648, 10.69], [1.704, 6.214, 5.115], [1.858, 8.417, 3.596], [9.171, 4.411, 4.763], [10.525, 7.973, 10.761], [8.242, 1.551, 10.838], [1.73, 0.957, 5.692], [4.483, 10.964, 2.853], [1.846, 0.132, 3.162], [10.069, 10.77, 10.191], [8.468, 6.057, 2.215], [2.837, 1.124, 10.2], [5.615, 5.05, 0.405], [6.01, 5.863, 8.713], [6.611, 4.154, 5.525], [8.392, 9.369, 4.691], [8.969, 4.3, 0.14], [2.131, 2.536, 2.181], [7.535, 9.905, 10.284], [5.24, 6.829, 6.179], [1.66, 10.323, 0.532], [7.45, 6.763, 4.431], [4.797, 8.292, 9.261], [6.601, 0.713, 8.588], [2.861, 5.194, 2.467], [8.248, 4.241, 7.991], [7.751, 6.696, 10.712], [5.62, 5.461, 2.902], [9.4, 1.388, 7.435], [0.149, 2.449, 0.007], [3.66, 10.621, 7.916], [4.988, 2.113, 1.29], [1.171, 3.233, 4.762], [6.92, 0.063, 1.888], [10.048, 0.938, 2.154], [2.566, 9.065, 5.957], [10.82, 4.269, 6.868], [4.635, 3.025, 3.639], [4.883, 2.514, 7.042], [10.086, 8.905, 2.24], [7.648, 3.048, 2.649]], "Y": [[8.876, 10.294, 1.048], [4.024, 6.217, 10.016], [1.05, 8.347, 1.493], [6.991, 8.102, 9.197], [3.739, 6.413, 4.064], [8.318, 2.938, 6.216]]}}, "run_times": ["melt and quench on the learned potential PET-MAD-S 1.6 (with VASP's single points, to correct its pressure), 6 runs (97 to 102 atoms): 6,865 to 13,075 s each on 4 vCPUs (AMD EPYC).", "r²SCAN+rVV10 relaxation in VASP, 6 runs (97 to 102 atoms): 1,519 to 4,811 s each on 16 vCPUs (AMD EPYC, Intel Xeon).", "r²SCAN response to a field in VASP, 4 runs (97 to 102 atoms): 1,774 to 4,717 s each on 16 vCPUs (AMD EPYC, Intel Xeon).", "r²SCAN+rVV10 force constants in VASP, 4 runs (97 to 102 atoms): 1,104 to 1,655 s each on 16 vCPUs (AMD EPYC, Intel Xeon).", "r²SCAN+rVV10 elastic constants in VASP, 6 runs (97 to 102 atoms): 1,564 to 3,390 s each on 16 vCPUs (AMD EPYC, Intel Xeon).", "HSE06 levels in VASP, 4 runs (97 to 102 atoms): 650 to 951 s each on 16 vCPUs (AMD EPYC).", "r²SCAN optical spectrum in VASP, 4 runs (97 to 102 atoms): 1,102 to 2,436 s each on 16 vCPUs (AMD EPYC, Intel Xeon)."]}